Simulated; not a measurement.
{"material": "amorphous SiO₂/largely crystalline HfO₂ with an oxide layer of 75% Ti and 25% Ge", "family": "dipole layers between amorphous silica and largely crystalline hafnia", "design": {"dopant": "Ti", "codopant": "Ge", "share": 25}, "added_cations_1e14_per_cm2": {"Ge": 1.81, "Ti": 5.44}, "method": "Learned potentials made this structure. NEP89 quenched the two films, and PET-MAD relaxed them, and then, with every mass set to 25 u, melted the middle of the stack at 5000 K, held it at 3200 K for 4.5 ps, cooled it to 1400 K in 9 ps and then to 100 K, and relaxed it. r²SCAN at 500 eV (PAW, Γ point, dipole correction) then relaxed it for up to 12 steps, towards 0.12 eV/Å. Atoms tagged 0 stayed where the potentials put them, and those tagged 2 moved as one body. The undoped stacks' and crystalline oxides' values were calculated beforehand in the DFT code, with the same PAW files. A threshold shift is the vacuum step of a blank, which is the same stack with a layer of HfO₂, less this stack's.", "check_against_measurements": "This method missed its check: for six elements, differences between mean shifts were 0.32 V off, where 0.25 was allowed and predicting no change gives 0.44. That supports a large change's direction, and not its size. The other quantities are unchecked. No measured shift was compared for Ge. Measured with Ti alone, in other stacks: about +0.25 V for 1 nm of its oxide (Maeng et al., Applied Physics Letters 96, 082905, 2010).", "limits": "There is no silicon channel, gate metal or fixed charge, and the layer was put at the interface by hand. The potentials have no explicit long-range electrostatics. PET-MAD's energies favour large dipoles more than r²SCAN's do, so it probably exaggerates differences between layers. The slab's free faces can set its gap. The melt's height is fixed by an assumed volume for each oxide, which the added thickness mostly repeats.", "note": "This is one small glass. Its step scatters from glass to glass by 0.6 to 1.2 V, depending on the layer, so only the mean of many is a prediction. A state's shares are as the DFT code divides it among the atoms, and another division would give other shares.", "zero_of_the_shifts": "The blank only adds HfO₂ to HfO₂, which should shift nothing, yet its vacuum step lies 0.26 ± 0.05 V from that of the stack with no layer, for an unknown cause. So the zero of these shifts is unsure by about that much, and those from the blank were mostly more negative than the measured ones. This layer's mean shift is negative from the blank and positive from the stack with no layer, so the calculation doesn't show which way it moves a threshold.", "threshold_shift_of_all_cells_V": {"mean": -0.078, "standard_error": 0.054, "cells": 124, "mean_from_the_stack_with_no_layer": 0.187}, "r2SCAN": {"vacuum_step_hafnia_less_silica_eV": -1.566, "slab_gap_eV": 3.294, "highest_filled_state_shares": {"O": 0.94, "Si": 0.0, "Hf": 0.04, "Ti": 0.02, "Ge": 0.0}, "lowest_empty_state_shares": {"O": 0.19, "Si": 0.0, "Hf": 0.02, "Ti": 0.78, "Ge": 0.0}, "threshold_shift_V": 0.337, "largest_force_left_eV_per_angstrom": 0.047, "dopants": {"Ge": {"effective_coordination_number": 4.31, "oxygen_bond_angstrom": 1.797, "share_of_its_oxygens_on_Si": 0.11, "share_of_its_oxygens_on_Hf": 0.89}, "Ti": {"effective_coordination_number": 4.07, "oxygen_bond_angstrom": 1.846, "share_of_its_oxygens_on_Si": 0.23, "share_of_its_oxygens_on_Hf": 0.64}}, "Si_O_Si_bridges": 45, "oxygens_on_one_Si": 6, "O_O_bonds": 0}, "structure_from_the_learned_potentials": {"cell_angstrom": [10.5, 10.5, 29.0], "elements": "O Si O O Si Si O O O O O Si O Si O Si O O Si O O O O Si Si O Si O Si O Si O O O Si Si O O Si O O O Si O Si O Si Si Si O O O Si Si O O O Si O O O O O O O Si O O O O O O O O O Hf Hf O O O O O O O O Hf O O O O O O O Hf O O O O O O Hf Hf O O O O Hf O Hf Hf O O O Hf Hf O O O O Hf O O O Hf O Hf O O O Hf Hf Hf O Hf O Hf O Hf Hf Hf Hf O O Hf O O Ti Ge O Ti Ti O O Ge O O O Ti O Ti O O O O Ti O O O", "tags": "100000110010011000101101101111001010101110010001001100001110001000001010212211122222122112221212211112211111122111121221112122222222221111221111111111111111111111111111", "positions_angstrom": [[9.014, 9.175, 9.672], [5.124, 1.172, 6.321], [5.323, 3.706, 8.659], [8.865, 1.651, 6.024], [7.66, 2.62, 6.543], [10.136, 1.412, 6.994], [7.738, 1.837, 12.451], [3.692, 0.12, 10.876], [8.237, 4.099, 6.291], [4.528, 6.225, 8.665], [1.568, 0.44, 12.722], [8.641, 9.618, 8.151], [7.549, 8.554, 5.3], [4.428, 10.419, 12.37], [4.771, 8.305, 15.515], [0.167, 6.698, 8.685], [8.772, 8.165, 7.449], [3.753, 8.69, 9.126], [2.864, 9.967, 9.577], [9.89, 0.076, 7.873], [0.776, 3.134, 15.018], [5.157, 1.331, 12.658], [0.75, 8.021, 7.889], [9.331, 8.132, 10.895], [0.831, 0.316, 11.293], [2.434, 0.303, 8.185], [6.688, 8.98, 11.061], [7.888, 8.049, 11.644], [1.866, 4.652, 11.017], [3.154, 4.45, 10.026], [5.025, 7.752, 8.71], [9.002, 6.321, 5.481], [6.095, 2.245, 10.452], [10.246, 2.674, 8.023], [8.448, 1.02, 11.255], [6.013, 2.256, 8.856], [0.997, 1.6, 10.305], [3.163, 4.462, 7.262], [10.433, 2.666, 9.683], [1.655, 6.189, 11.596], [7.27, 10.486, 10.736], [3.552, 1.296, 5.941], [1.809, 5.321, 6.96], [3.875, 10.17, 13.901], [9.44, 5.14, 6.509], [1.423, 5.681, 8.513], [2.34, 0.419, 6.575], [1.018, 7.216, 12.717], [8.935, 7.883, 5.841], [7.305, 10.165, 7.427], [1.453, 9.619, 10.35], [0.316, 6.321, 13.941], [4.047, 4.688, 8.654], [1.264, 8.144, 6.34], [5.156, 1.198, 7.959], [0.493, 4.634, 6.239], [6.195, 8.16, 9.748], [6.236, 2.351, 12.063], [8.988, 2.161, 10.232], [9.471, 5.82, 7.987], [0.996, 1.225, 6.17], [10.416, 8.448, 5.436], [10.383, 8.204, 12.12], [2.024, 6.709, 6.093], [6.22, 2.295, 5.831], [6.49, 9.203, 6.378], [7.465, 2.416, 8.147], [5.609, 8.139, 7.234], [10.014, 6.895, 10.114], [2.268, 9.375, 6.053], [0.486, 4.063, 10.319], [5.518, 10.246, 5.644], [4.426, 4.94, 23.65], [3.126, 4.922, 19.876], [6.91, 10.189, 21.883], [8.385, 3.189, 23.27], [9.424, 6.725, 19.627], [5.574, 8.366, 20.023], [3.712, 3.1, 14.775], [1.66, 3.186, 21.884], [4.428, 8.438, 23.647], [6.907, 3.19, 21.887], [9.633, 3.198, 21.682], [4.428, 1.439, 23.647], [2.681, 0.04, 18.338], [5.795, 4.94, 22.177], [4.386, 10.191, 21.69], [7.816, 10.398, 17.885], [8.193, 8.221, 16.475], [1.66, 6.686, 21.886], [1.986, 1.434, 23.697], [9.68, 1.441, 23.636], [8.312, 8.471, 19.575], [0.547, 4.936, 22.169], [5.978, 3.732, 12.845], [7.24, 8.44, 23.698], [1.985, 4.934, 23.699], [5.337, 9.584, 17.722], [3.028, 8.326, 19.477], [5.041, 1.401, 19.884], [8.948, 9.957, 16.047], [0.55, 8.435, 22.167], [4.382, 6.691, 21.692], [8.194, 1.712, 19.396], [10.336, 9.894, 17.754], [0.379, 5.183, 16.555], [7.346, 1.903, 17.362], [6.098, 3.436, 18.252], [6.958, 8.314, 18.026], [0.55, 1.435, 22.166], [7.241, 1.438, 23.697], [5.42, 6.832, 17.836], [9.751, 0.179, 11.694], [9.315, 10.335, 19.493], [4.445, 3.316, 19.523], [1.986, 8.437, 23.698], [9.117, 1.672, 16.304], [6.909, 6.689, 21.888], [1.663, 10.187, 21.881], [1.651, 4.858, 18.418], [7.836, 6.346, 18.292], [0.274, 8.656, 20.035], [9.679, 4.941, 23.643], [9.632, 3.08, 19.6], [9.68, 8.438, 23.638], [8.386, 6.687, 23.271], [4.38, 3.194, 21.692], [9.633, 6.69, 21.682], [7.238, 4.939, 23.7], [3.131, 3.185, 23.276], [8.386, 10.188, 23.268], [5.798, 1.438, 22.176], [9.636, 10.19, 21.682], [3.133, 10.185, 23.273], [0.557, 6.757, 18.48], [4.292, 6.556, 16.141], [8.522, 3.714, 17.697], [4.221, 6.68, 19.502], [3.132, 6.685, 23.276], [5.798, 8.44, 22.175], [4.37, 9.983, 19.432], [5.684, 5.07, 19.978], [0.386, 4.814, 20.017], [1.372, 8.64, 18.263], [0.177, 1.374, 20.076], [3.034, 6.187, 17.727], [2.893, 1.366, 17.04], [7.172, 4.789, 18.788], [10.4, 9.759, 14.698], [1.647, 9.916, 14.239], [2.235, 3.883, 14.208], [6.643, 2.722, 15.641], [6.9, 10.394, 15.386], [1.065, 6.45, 15.524], [5.505, 5.282, 15.326], [2.012, 0.571, 15.73], [2.162, 3.835, 12.408], [5.167, 10.077, 15.566], [3.076, 3.088, 18.047], [10.1, 3.291, 16.426], [0.528, 3.047, 17.951], [2.046, 8.206, 13.471], [4.576, 1.115, 16.535], [5.483, 9.187, 12.106], [5.523, 3.63, 14.643], [2.626, 5.609, 15.063], [1.519, 7.962, 16.266], [8.383, 4.762, 20.074]]}, "structure_after_r2SCAN": {"cell_angstrom": [10.5, 10.5, 29.0], "elements": "O Si O O Si Si O O O O O Si O Si O Si O O Si O O O O Si Si O Si O Si O Si O O O Si Si O O Si O O O Si O Si O Si Si Si O O O Si Si O O O Si O O O O O O O Si O O O O O O O O O Hf Hf O O O O O O O O Hf O O O O O O O Hf O O O O O O Hf Hf O O O O Hf O Hf Hf O O O Hf Hf O O O O Hf O O O Hf O Hf O O O Hf Hf Hf O Hf O Hf O Hf Hf Hf Hf O O Hf O O Ti Ge O Ti Ti O O Ge O O O Ti O Ti O O O O Ti O O O", "tags": "100000110010011000101101101111001010101110010001001100001110001000001010212211122222122112221212211112211111122111121221112122222222221111221111111111111111111111111111", "positions_angstrom": [[9.004, 9.178, 9.673], [5.124, 1.172, 6.321], [5.323, 3.706, 8.659], [8.865, 1.651, 6.024], [7.66, 2.62, 6.543], [10.136, 1.412, 6.994], [7.723, 1.837, 12.428], [3.69, 0.097, 10.865], [8.237, 4.099, 6.291], [4.528, 6.225, 8.665], [1.555, 0.373, 12.672], [8.641, 9.618, 8.151], [7.549, 8.554, 5.3], [4.417, 10.329, 12.339], [4.757, 7.886, 15.176], [0.167, 6.698, 8.685], [8.772, 8.165, 7.449], [3.753, 8.69, 9.126], [2.861, 9.96, 9.561], [9.89, 0.076, 7.873], [0.473, 2.699, 14.68], [5.176, 1.22, 12.689], [0.75, 8.021, 7.889], [9.329, 8.117, 10.874], [0.808, 0.287, 11.251], [2.434, 0.303, 8.185], [6.694, 8.926, 11.063], [7.91, 8.025, 11.657], [1.84, 4.558, 10.948], [3.145, 4.388, 9.989], [5.025, 7.752, 8.71], [9.002, 6.321, 5.481], [6.05, 2.147, 10.435], [10.246, 2.674, 8.023], [8.431, 0.991, 11.251], [6.013, 2.256, 8.856], [0.972, 1.583, 10.286], [3.163, 4.462, 7.262], [10.397, 2.637, 9.668], [1.644, 6.081, 11.517], [7.253, 10.444, 10.774], [3.552, 1.296, 5.941], [1.809, 5.321, 6.96], [3.817, 9.998, 13.824], [9.44, 5.14, 6.509], [1.423, 5.681, 8.513], [2.34, 0.419, 6.575], [0.986, 7.087, 12.623], [8.935, 7.883, 5.841], [7.305, 10.165, 7.427], [1.442, 9.606, 10.304], [0.134, 6.209, 13.743], [4.047, 4.688, 8.654], [1.264, 8.144, 6.34], [5.156, 1.198, 7.959], [0.493, 4.634, 6.239], [6.208, 8.124, 9.742], [6.203, 2.272, 12.031], [8.959, 2.118, 10.212], [9.471, 5.82, 7.987], [0.996, 1.225, 6.17], [10.416, 8.448, 5.436], [10.458, 8.197, 12.025], [2.024, 6.709, 6.093], [6.22, 2.295, 5.831], [6.49, 9.203, 6.378], [7.465, 2.416, 8.147], [5.609, 8.139, 7.234], [9.963, 6.864, 10.094], [2.268, 9.375, 6.053], [0.434, 4.042, 10.264], [5.518, 10.246, 5.644], [4.25, 4.415, 23.34], [2.945, 4.417, 19.614], [6.735, 9.664, 21.573], [8.21, 2.664, 22.96], [9.238, 6.169, 19.32], [5.427, 7.854, 19.725], [3.462, 2.615, 14.689], [1.485, 2.661, 21.574], [4.252, 7.913, 23.337], [6.732, 2.665, 21.577], [9.457, 2.673, 21.372], [4.253, 0.914, 23.338], [2.559, -0.425, 18.111], [5.62, 4.415, 21.867], [4.21, 9.666, 21.38], [7.649, 9.826, 17.651], [8.057, 7.744, 16.135], [1.485, 6.161, 21.576], [1.81, 0.909, 23.388], [9.505, 0.916, 23.326], [8.168, 7.914, 19.266], [0.371, 4.411, 21.859], [5.814, 3.646, 12.75], [7.064, 7.915, 23.388], [1.809, 4.409, 23.389], [5.174, 9.078, 17.421], [2.891, 7.824, 19.2], [4.892, 0.895, 19.605], [8.863, 9.485, 15.838], [0.374, 7.91, 21.857], [4.206, 6.166, 21.382], [8.003, 1.194, 19.048], [10.19, 9.408, 17.491], [0.148, 4.731, 16.278], [7.044, 1.32, 16.988], [5.897, 2.898, 17.941], [6.824, 7.789, 17.697], [0.375, 0.91, 21.856], [7.065, 0.913, 23.387], [5.213, 6.409, 17.52], [9.737, 0.158, 11.682], [9.119, 9.819, 19.21], [4.286, 2.822, 19.252], [1.81, 7.912, 23.388], [8.919, 1.162, 16.064], [6.734, 6.164, 21.578], [1.487, 9.662, 21.571], [1.472, 4.358, 18.148], [7.65, 5.82, 17.951], [0.117, 8.156, 19.756], [9.503, 4.416, 23.333], [9.432, 2.547, 19.278], [9.505, 7.912, 23.328], [8.211, 6.162, 22.961], [4.205, 2.669, 21.382], [9.458, 6.165, 21.372], [7.063, 4.414, 23.39], [2.955, 2.66, 22.966], [8.211, 9.662, 22.958], [5.622, 0.913, 21.866], [9.461, 9.665, 21.372], [2.957, 9.66, 22.964], [0.395, 6.268, 18.214], [4.034, 6.209, 15.864], [8.285, 3.212, 17.366], [4.066, 6.161, 19.198], [2.957, 6.16, 22.966], [5.623, 7.914, 21.866], [4.236, 9.471, 19.162], [5.521, 4.557, 19.646], [0.191, 4.296, 19.715], [1.232, 8.162, 18.047], [-0.009, 0.859, 19.766], [2.875, 5.657, 17.468], [2.855, 0.945, 16.881], [7.015, 4.238, 18.416], [10.35, 9.407, 14.513], [1.572, 9.684, 14.073], [2.028, 3.421, 14.046], [6.52, 2.351, 15.32], [6.786, 10.113, 15.291], [0.856, 6.022, 15.322], [5.2, 4.833, 15.225], [1.925, 0.227, 15.578], [2.102, 3.633, 12.267], [5.066, 9.652, 15.414], [2.877, 2.62, 17.808], [9.842, 2.804, 16.125], [0.314, 2.585, 17.634], [2.08, 7.988, 13.389], [4.595, 0.753, 16.478], [5.472, 9.102, 12.087], [5.265, 3.222, 14.478], [2.383, 5.16, 14.808], [1.492, 7.47, 16.087], [8.188, 4.23, 19.748]]}, "run_times": ["melt and quench of 2 cells with the learned potential PET-MAD, 64 runs (168 atoms): 2,078 to 5,121 s each on 4 vCPUs (AMD EPYC, Intel Xeon).", "r²SCAN relaxation, 128 runs (168 atoms): 101 to 669 s each on 16 vCPUs (AMD EPYC, Intel Xeon).", "HSE06 single point, 4 runs (168 atoms): 376 to 597 s each on 16 vCPUs (AMD EPYC)."]}